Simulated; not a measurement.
{"formula": "Ca2SiS4", "space_group": "Pnma", "property": "vacancy", "of": {"defect": "Ca vacancy", "charge": 0}, "method": {"name": "r²SCAN supercell, relaxed in a fixed cell", "program": "dft", "known_error": "In 25 pure metals the vacancy's energy was 0.3 eV from the measured one on average and up to 1.1 eV off, and five vacancies other than O's in compounds with a gap were 0.2 to 1.1 eV too low; no alloy or metallic compound was checked, and of magnetic compounds only two oxides, whose O vacancies were 0.3 and 0.9 eV too high."}, "notes": ["Only the neutral defect was calculated, though in a crystal with a gap a charged one may cost less.", "An element's sites are numbered in the order in which the structure lists them.", "The remaining notes are on the crystal's structure and ground state.", "The gap in r²SCAN is typically 20 to 30% too narrow, by our tests."], "caution": "The crystal's structure or ground state is in some doubt; see the notes after the results.", "structure": {"cell": {"a": 13.585, "b": 8.19, "c": 6.218}, "sites": [["Ca", "4a", 0, 0, 0], ["Ca", "4c", 0.227, 0.25, 0.4828], ["Si", "4c", 0.4067, 0.25, 0.9055], ["S", "4c", 0.0532, 0.25, 0.7223], ["S", "4c", 0.4074, 0.25, 0.2455], ["S", "8d", 0.167, 0.5438, 0.2688]], "relaxed_in": "r²SCAN", "starting_structure": "a calculated one from the Materials Project"}, "values": {"formation_energy_with_its_atom_put_in_its_element_eV": null, "element_as": null, "change_of_net_moment_muB": null}, "ground_state": {"method": "r²SCAN", "program": "dft", "energy_above_hull_meV_per_atom": 0, "magnetic_order": "none"}, "notes_on_the_results": {"notes": ["Its energy isn't settled. Of the 59 atoms over 5.1 Å away, it moves 1 by more than the 0.5 Å that is allowed. The largest such move is S's 0.50 Å, so the supercell may be too small for it, or the crystal unstable. In a supercell of 84 atoms that repeats every 10.3 Å, the calculation gave 7.42 eV for the vacancy on Ca1, against fcc Ca (space group Fm-3m). A lone vacancy's energy in this crystal may be very different, so nothing here counts as a value. A learned potential (PET-OMat) gave DFT its first guess. Eight further starting structures for DFT had a new bond between two of the vacancy's anions. One of those gave the lowest form.", "The remaining notes are on the crystal's structure and ground state.", "Learned potentials relaxed some other structures of this formula and put them higher, and DFT didn't calculate them, so one may still be lower."]}, "run_times": {"this_property": ["The learned potential PET-OMat, relaxations of a supercell with a vacancy (83 atoms, 2 defect positions): 1.8 min on 16 vCPUs (AMD EPYC).", "r²SCAN relaxation in a fixed cell, 13 runs (4 k-points): from 26 s (83 atoms, 5 steps) to 76 s (83 atoms, spin-polarised, 5 steps) on 16 vCPUs (AMD EPYC), summing to 10 min.", "r²SCAN single point, 27 runs (83 atoms): from 27 s to 60 s (both of those: 4 k-points, spin-polarised) on 16 vCPUs (AMD EPYC), summing to 18 min.", "r²SCAN single point, 2 runs (28 atoms): 16 s (12 k-points) and 32 s (36 k-points) on 4 vCPUs (AMD EPYC).", "Together these used 8.1 vCPU-hours.", "Its runs, timed or not, include those on the perfect crystal, but not any shared ones behind its element's energy."]}}